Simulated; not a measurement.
{"series": "A molecule breaks one of a surface atom's bonds (the etchant: HF; the proton's relay: H₂O; the surface: amorphous Si₂N₂O with 1.7 NH₂, 3.4 OH and 3.4 NH per nm²; the site: 2; the atom's end groups: F; the atom's bonds to the solid: 3; the kind of bond: one to the solid)", "what_changes": "the bond", "about": "These values are gathered from the members' own records, and the series may have further members that aren't given here. A pair of members is compared in the methods that have both. The methods disagree on it if two put it in opposite orders, each by more than any stated margin, and it's otherwise too close to tell if one is within that margin. Signs are counted likewise. A percentage is null where the mean size is within the margin. Agreement between methods doesn't show that they're right.", "quantities": [{"quantity": "the adsorption energy, in eV", "methods_and_checks": ["Plane-wave PAW DFT on slabs in VASP 6.6.1, with no zero-point terms. A learned potential proposed the structures, r²SCAN+rVV10 converged them, and any other method is a single point on those. Where 17 saddles from the same search were set against experiments, mostly for small molecules on silicon and metals, r²SCAN+rVV10's energy from the gas was off by 0.38 eV on average (70% of their mean size), and too low in 16. Against seven measured activation energies of eliminations from silanes, halodisilanes and germanes in the gas, r²SCAN+rVV10 with zero-point terms was off by 0.18 eV on average (8%), and missed our mark on the changes between like reactions (0.28 eV off, or about 100% of their mean size). On those molecules ωB97M-V (7%) and CCSD(T) (5%) met our marks. The highest step of one atom's removal didn't predict the measured activation energies of eight whole etches of Si and SiO₂, and missed our mark. Three of those, all by halogens or their atoms, had a stage for which no path to a stable product was found, and the other five were off by 0.8 eV on average (about 80%). These checks, and any counts of repeated searches, are from calculations in our DFT code, another code. The quickest 26 of 28 steps that were searched afresh in both codes had the same sort of outcome, though in one a search found only a part of the path. Their r²SCAN+rVV10 barriers and other energies differed by a mean 0.018 eV (under 2%), and by at most 0.05 eV but for two reaction energies (0.13 and 0.28 eV), whose searches probably found different products. The other 2 weren't compared. RPBE has no dispersion term, so can put a state that dispersion binds, as it does a large adsorbed molecule, far too high. The methods' agreement is therefore also counted without it."], "members": [{"member": "to *N (a back bond)", "note": "Its own record lists a doubt.", "r²SCAN+rVV10": -1.56, "HSE06-D3(BJ)": -1.44, "rev-vdW-DF2": -1.47, "RPBE": -0.78}, {"member": "to *O (a back bond)", "note": "Its own record lists a doubt. Its path passes a lower adduct in which the bond stays as a dative one (intermediate 2, 0.18 eV below the product in r²SCAN+rVV10 with the relay still bound, and perhaps far less without it), and like steps that are written as additions stop at that adduct.", "r²SCAN+rVV10": -1.56, "HSE06-D3(BJ)": -1.44, "rev-vdW-DF2": -1.47, "RPBE": -0.78}], "agreement": {"margin": 0.03, "all methods but RPBE": {"on_each_member's_sign": {"agree": 2, "disagree": 0}, "on_each_pair's_order": {"agree": 0, "disagree": 0, "too_close_to_tell": 1}}, "all methods": {"on_each_member's_sign": {"agree": 2, "disagree": 0}, "on_each_pair's_order": {"agree": 0, "disagree": 0, "too_close_to_tell": 1}}, "HSE06-D3(BJ) against r²SCAN+rVV10": {"on_each_member's_sign": {"agree": 2, "disagree": 0}, "on_each_pair's_order": {"agree": 0, "disagree": 0, "too_close_to_tell": 1}, "mean_difference": 0.12, "mean_absolute_difference_as_percent_of_the_mean_size": 7.7, "mean_absolute_difference_in_changes_between_members_as_percent_of_their_mean_size": null}, "rev-vdW-DF2 against r²SCAN+rVV10": {"on_each_member's_sign": {"agree": 2, "disagree": 0}, "on_each_pair's_order": {"agree": 0, "disagree": 0, "too_close_to_tell": 1}, "mean_difference": 0.09, "mean_absolute_difference_as_percent_of_the_mean_size": 5.8, "mean_absolute_difference_in_changes_between_members_as_percent_of_their_mean_size": null}, "RPBE against r²SCAN+rVV10": {"on_each_member's_sign": {"agree": 2, "disagree": 0}, "on_each_pair's_order": {"agree": 0, "disagree": 0, "too_close_to_tell": 1}, "mean_difference": 0.78, "mean_absolute_difference_as_percent_of_the_mean_size": 50.0, "mean_absolute_difference_in_changes_between_members_as_percent_of_their_mean_size": null}}}]}